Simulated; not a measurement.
{"formula": "Ni2As2O7", "space_group": "C2/m", "property": "surface energy and band edges", "of": {"face": "(0 1 0)", "termination": "Ni, with 2 O at 0.18 Å beneath it as cut"}, "method": {"name": "r²SCAN+U (U = 2.4 eV on Ni) on a slab", "program": "dft", "known_error": "Magnets with a gap are untested, and on ten faces of other crystals ionisation energies were on average 0.8 eV too low in r²SCAN and 0.4 eV off in HSE06, and up to 1.7 and 1.1 too low. No slab in those tests had a U."}, "notes": ["The slab was started in the crystal's magnetic order, and no other was tried at the face.", "The band edges are the crystal's own, and leave out the face's states in the gap.", "The moments are sizes, for each element's outermost atoms, however deep those lie. Each is within a sphere whose radius is about 0.4 of its atom's shortest bond, so a change in that bond at the face changes the value by that alone.", "The cut breaks 13.3 Ni–O (2.07 Å) bonds per nm², for the two new faces together.", "With a U, the d or f electrons at a face may have several states, and no other was sought.", "The slab is bare and stoichiometric. A learned potential (PET-OMat) chose its cut and starting positions, from which r²SCAN+U relaxed it, with its middle held. A reconstruction may have been missed.", "The remaining notes are on the crystal's structure and ground state.", "A real form can lie above another if it is made at high pressure or temperature. DFT can also misrank two forms, as r²SCAN puts rutile above anatase, and hcp Co above bcc.", "In our tests on oxides of divalent Mn or Ni, the gap in r²SCAN with a U was mostly too narrow, by up to 1.8 eV.", "r²SCAN+U can choose the wrong magnetic order, or give one to a crystal that really has none."], "caution": "Some of these results are doubtful; see the notes after them.", "values": {"surface_energy_J_per_m2": 0.73, "ionisation_energy_eV": 7.75, "electron_affinity_eV": 4.23, "gap_at_face_eV": 3.02, "filled_surface_states_above_valence_top_eV": 0.5, "tensile_surface_stress_averaged_over_directions_N_per_m": 0.6, "outer_atoms_move_out_from_slab_middle_A": {"Ni": -0.29}, "moment_within_spheres_of_topmost_atoms_μB": {"Ni": 1.63}, "their_moment_within_spheres_in_the_crystal_μB": {"Ni": 1.73}}, "structure": {"cell": {"a": 6.466, "b": 8.506, "c": 4.752, "beta": 101.93}, "sites": [["Ni", "4g", 0, 0.3123, 0], ["As", "4i", 0.2381, 0, 0.4014], ["O", "2c", 0, 0, 0.5], ["O", "4i", 0.402, 0, 0.7286], ["O", "8j", 0.2385, 0.1668, 0.2131]], "relaxed_in": "r²SCAN+U (U = 2.4 eV on Ni)", "starting_structure": "a calculated one from the Materials Project", "slab": {"atoms": 110, "thickness_A": 21.3, "surface_cell": {"a": 6.47, "b": 9.5, "gamma": 78.1}}}, "ground_state": {"method": "r²SCAN+U", "program": "dft", "energy_above_hull_meV_per_atom": 34, "magnetic_order": "antiferromagnetic"}, "notes_on_the_results": {"notes": ["Relaxed in a learned potential, the crystal itself gains a little by distorting, which may have lowered this surface energy by up to 0.05 J/m².", "A calculation of the band edges in HSE06 failed.", "The surface stress isn't converged with thickness: a thinner slab gives 0.2 N/m.", "The remaining notes are on the crystal's structure and ground state.", "Another structure of this formula, a measured one (COD 2104873) in space group P1, lies 9 meV per atom below the crystal."]}, "run_times": {"this_property": ["The learned potential PET-OMat, first guess at the structure, which DFT may not use (22 atoms): 11 s on 4 vCPUs (Intel Xeon).", "The learned potential PET-OMat, screening and relaxations of candidate slabs, 4 runs: from 2.2 min (at most 96 atoms, 1 face) to 7.9 min (at most 96 atoms, 10 faces) on 16 vCPUs (AMD EPYC), summing to 20 min.", "r²SCAN+U relaxation in a fixed cell, 6 runs (6 k-points, spin-polarised, cell with vacuum): from 56 s (66 atoms, 5 steps) to 3.8 min (132 atoms, 7 steps) on 16 vCPUs (AMD EPYC), summing to 13 min.", "r²SCAN+U single point, 12 runs (spin-polarised): from 13 s (22 atoms, 60 k-points) to 3.2 min (132 atoms, 8 k-points, cell with vacuum) on 16 vCPUs (AMD EPYC), summing to 14 min.", "r²SCAN+U single point with band energies, 3 runs (spin-polarised, cell with vacuum): from 3.0 min (88 atoms, 12 k-points, bands at 22 k-points) to 7.5 min (132 atoms, 8 k-points, bands at 22 k-points) on 16 vCPUs (AMD EPYC), summing to 14 min.", "r²SCAN+U single point with band energies, 2 runs (22 atoms, 30 k-points, bands at 1 k-point, spin-polarised): 16 s each on 4 vCPUs (AMD EPYC).", "HSE06 single point with band energies (22 atoms, 30 k-points, bands at 3 k-points, spin-polarised): 67 s on 16 vCPUs (AMD EPYC).", "HSE06 single point, unfinished, 2 runs (66 atoms, spin-polarised, cell with vacuum): 7.5 h (6 k-points) and 7.5 h (4 k-points) on 16 vCPUs (AMD EPYC).", "HSE06 single point (88 atoms, 3 k-points, spin-polarised, cell with vacuum): 76 min on 32 vCPUs (AMD EPYC).", "Together these used 297 vCPU-hours.", "These runs were for 3 cuts of its faces together."]}}